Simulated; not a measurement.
{"formula": "Ta2Nb3O12", "space_group": "Pbcn", "property": "Bader charges", "method": {"name": "r²SCAN, with Bader's analysis of the density", "program": "our DFT code", "known_error": "In our tests on over 100 crystals, our DFT code's and VASP's mean charges of an element differed by 0.01 e in the median, and by about 0.3 e at most, in perchlorates, where our DFT code's match a calculation with all the electrons."}, "notes": ["A Bader charge is not an oxidation state: in a salt it's usually smaller, and in an alloy it also counts how the atoms share the space.", "Our own script averages the atoms' charges, and gives any maximum of the density on a bond between two like atoms of a non-metal or metalloid to those atoms.", "Electrons between the atoms, as in an electride, count as an atom's unless the density has a maximum there.", "The values leave out spin–orbit coupling.", "The remaining notes are on the crystal's structure and ground state.", "Without a U, r²SCAN can turn an insulating oxide or halide with moments into a metal.", "r²SCAN can give a metal moments that are too large, or that the real one lacks, and can choose the wrong order."], "caution": "The crystal's structure or ground state is in some doubt; see the notes after the results.", "values": {"mean_charges_e": {"Ta": 3.03, "Nb": 2.73, "O": -1.19}, "mean_basin_volumes_Å3": {"Ta": 9.3, "Nb": 12.4, "O": 18.4}}, "structure": {"cell": {"a": 13.41, "b": 9.568, "c": 9.656}, "sites": [["Ta", "8d", 0.1184, 0.2492, 0.0316], ["Nb", "4c", 0, 0.9738, 0.25], ["Nb", "8d", 0.1431, 0.3906, 0.3866], ["O", "8d", 0.0233, 0.313, 0.4374], ["O", "8d", 0.0693, 0.138, 0.8735], ["O", "8d", 0.0888, 0.0872, 0.1558], ["O", "8d", 0.1377, 0.4183, 0.918], ["O", "8d", 0.1604, 0.3547, 0.1996], ["O", "8d", 0.2459, 0.3136, 0.492]], "relaxed_in": "r²SCAN", "starting_structure": "a calculated one from the Alexandria database"}, "ground_state": {"method": "r²SCAN", "program": "our DFT code", "energy_above_hull_meV_per_atom": 98, "magnetic_order": "ferromagnetic", "kind_of_order_is_decided_in_this_method": false}, "notes_on_the_results": {"notes": ["The basins leave out 11% of the cell, where the density is under 0.001 electrons per bohr³.", "The remaining notes are on the crystal's structure and ground state.", "The magnetic order is undecided, since the lowest states are too close to rank with confidence.", "The ground state's Fermi level lies about 0.4 eV above a gap of about 3.7 eV, with 4 electrons between them for every 68 atoms."]}, "run_times": {"this_property": ["Our DFT code, r²SCAN single point with Bader charges (68 atoms, 72 k-points, spin-polarised): 3.5 min on 16 vCPUs (Intel Xeon)."]}}